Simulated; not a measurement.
{"material": "amorphous SiO₂/largely crystalline HfO₂ with an oxide layer of Pm, at 10.9×10¹⁴ cations/cm²", "family": "thinner and thicker dipole layers between amorphous silica and largely crystalline hafnia", "design": {"dopant": "Pm", "codopant": null, "share": 50, "cations": 12}, "added_cations_1e14_per_cm2": {"Pm": 10.88}, "method": "Learned potentials made this structure. NEP89 quenched the two films, and PET-MAD relaxed them, and then, with every mass set to 25 u, melted the middle of the stack at 5000 K, held it at 3200 K for 4.5 ps, cooled it to 1400 K in 9 ps and then to 100 K, and relaxed it. r²SCAN in our DFT code at 500 eV (PAW, Γ point, dipole correction) then relaxed it for up to 12 steps, towards 0.12 eV/Å. Atoms tagged 0 stayed where the potentials put them, and those tagged 2 moved as one body. The undoped stacks' and crystalline oxides' values were calculated beforehand in our DFT code, with the same PAW files. A threshold shift is the vacuum step of a blank, which is the same stack with a layer of HfO₂, less this stack's. The learned potential is poor for open 4f shells, so it melted La in place of Pm, and only the DFT relaxation tells the two apart. There Pm is trivalent, with its 4f electrons held in the core, so their levels are left out of the gap. The blank's layer has as many cations as this one. What HSE06 adds to the blank is taken from a blank with eight. No cell was tested for whether bonds still join the silica to the hafnia.", "check_against_measurements": "At this dose the method failed its check. With La, Al and Y, mean shifts from the blank were 0.37 V off, where predicting no shift gives 0.29, though the three came out in the measured order. From the stack with no layer, which wasn't the check's zero, they were 0.20 V off. The measured values were interpolated or scaled from other doses, and the other elements and quantities are unchecked at this one. No measured shift was compared for Pm.", "limits": "There is no silicon channel, gate metal or fixed charge, and the layer was put at the interface by hand. The potentials have no explicit long-range electrostatics. PET-MAD's energies favour large dipoles more than r²SCAN's do, so it probably exaggerates differences between layers. The slab's free faces can set its gap. The melt's height is fixed by an assumed volume for each oxide, which the added thickness mostly repeats.", "note": "This is one small glass. Its step scatters from glass to glass by 0.6 to 1.2 V, depending on the layer, so only the mean of many is a prediction. A state's shares are as our DFT code divides it among the atoms, and another division would give other shares.", "caution": "Some of these results are doubtful; see the notes after them.", "zero_of_the_shifts": "The blank only adds HfO₂ to HfO₂, which should shift nothing, yet its vacuum step lies 0.41 ± 0.05 V from that of the stack with no layer, for an unknown cause. So the zero of these shifts is unsure by about that much, and those from the blank were mostly more negative than the measured ones.", "threshold_shift_of_all_cells_V": {"mean": -0.833, "standard_error": 0.078, "cells": 128, "mean_from_the_stack_with_no_layer": -0.423}, "r2SCAN": {"vacuum_step_hafnia_less_silica_eV": -1.203, "slab_gap_eV": 4.566, "highest_filled_state_shares": {"O": 0.96, "Si": 0.0, "Hf": 0.04, "Pm": 0.0}, "lowest_empty_state_shares": {"O": 0.4, "Si": 0.0, "Hf": 0.6, "Pm": 0.0}, "threshold_shift_V": -0.789, "largest_force_left_eV_per_angstrom": 0.11, "dopants": {"Pm": {"effective_coordination_number": 5.31, "oxygen_bond_angstrom": 2.35, "share_of_its_oxygens_on_Si": 0.45, "share_of_its_oxygens_on_Hf": 0.42}}, "Si_O_Si_bridges": 41, "oxygens_on_one_Si": 14, "O_O_bonds": 0}, "structure_from_the_learned_potentials": {"cell_angstrom": [10.5, 10.5, 32.0], "elements": "O O Si O Si Si Si O O O O Si O O O O O O O Si O Si O Si O Si Si O O Si O Si O O O O O Si O O Si O Si Si O O Si O O O O Si Si O O O Si O Si O O O O O O O O Si O Si Si O Hf O O Hf O Hf O O Hf O Hf O O O O O Hf Hf O O Hf O O O O Hf O O Hf O O O O O O O Hf Hf O O O O Hf O Hf O Hf Hf O O Hf Hf Hf O O Hf O O Hf O Hf O O O O Hf O Hf O O O O O O Pm Pm O Pm Pm O O O Pm O Pm O O Pm Pm Pm O O Pm Pm O O O Pm O O O O", "tags": "011100011011011010010101011011011011110001000101111110110001100010011101221111111222212112211211212112111122122121222221122211212222211122112121111111111111111111111111111111", "positions_angstrom": [[1.367, 3.552, 9.498], [1.779, 3.791, 12.175], [6.945, 4.815, 9.994], [5.212, 3.649, 12.237], [2.68, 0.043, 7.703], [1.785, 3.06, 8.002], [7.221, 2.867, 6.387], [7.827, 8.074, 14.495], [8.98, 8.039, 11.147], [1.906, 1.447, 7.935], [7.398, 10.121, 12.183], [4.095, 7.815, 12.675], [5.672, 4.278, 9.09], [0.933, 7.615, 11.813], [4.242, 6.193, 12.629], [3.459, 10.0, 9.049], [0.114, 7.844, 14.288], [0.466, 3.497, 7.077], [2.461, 7.602, 9.029], [4.144, 3.904, 17.646], [6.526, 1.433, 5.986], [1.315, 7.359, 13.359], [8.234, 2.994, 7.739], [7.154, 0.296, 10.702], [9.153, 5.465, 7.009], [5.553, 5.205, 12.508], [7.671, 0.493, 13.563], [6.089, 9.77, 7.22], [9.04, 0.54, 14.402], [6.418, 8.818, 14.745], [8.081, 5.749, 9.327], [10.386, 8.758, 11.201], [1.315, 1.145, 13.677], [5.876, 3.805, 6.6], [5.294, 8.35, 13.613], [1.226, 3.61, 14.818], [7.861, 3.823, 10.964], [2.037, 2.904, 10.831], [10.291, 7.312, 8.322], [7.688, 7.738, 7.797], [4.943, 3.433, 7.91], [6.522, 10.454, 14.592], [8.811, 6.591, 8.13], [9.366, 3.856, 6.857], [3.839, 0.305, 6.555], [3.913, 8.433, 11.204], [5.399, 0.698, 6.952], [3.615, 2.678, 10.548], [1.438, 1.414, 11.028], [4.173, 1.369, 12.858], [2.756, 8.168, 13.606], [0.973, 4.464, 13.452], [8.417, 2.482, 11.674], [5.242, 8.067, 9.01], [7.503, 2.072, 13.008], [9.916, 4.815, 13.276], [3.756, 8.474, 9.581], [8.5, 3.417, 5.467], [6.584, 8.789, 8.387], [5.818, 1.244, 10.806], [1.779, 5.862, 13.726], [1.533, 9.385, 7.406], [3.312, 3.668, 7.7], [7.314, 9.8, 9.436], [5.887, 8.408, 16.202], [0.505, 9.265, 9.799], [5.182, 1.82, 8.142], [0.51, 1.083, 12.296], [8.375, 1.345, 10.526], [4.748, 2.18, 11.619], [1.046, 8.33, 8.585], [10.427, 10.076, 12.169], [8.356, 9.538, 24.998], [4.858, 0.474, 26.526], [9.889, 9.418, 17.156], [1.28, 0.053, 21.173], [1.23, 10.357, 19.059], [4.864, 5.168, 20.965], [8.332, 9.234, 22.872], [4.793, 9.208, 22.828], [10.022, 2.751, 22.371], [10.103, 5.406, 24.717], [1.351, 4.287, 25.002], [3.106, 0.15, 24.714], [3.104, 5.398, 24.708], [6.549, 9.195, 20.966], [10.106, 0.156, 24.706], [6.599, 1.228, 20.951], [1.475, 5.111, 21.053], [6.605, 6.874, 26.099], [1.353, 0.472, 26.527], [3.058, 1.176, 20.805], [4.818, 0.061, 21.217], [1.351, 2.914, 26.477], [6.621, 3.863, 20.722], [8.341, 3.972, 22.897], [4.85, 2.916, 26.48], [9.844, 0.576, 18.29], [3.103, 2.872, 24.52], [6.279, 6.616, 20.523], [6.674, 2.718, 22.423], [8.352, 5.726, 26.533], [1.358, 9.273, 22.86], [3.158, 6.45, 20.687], [1.183, 6.762, 22.228], [1.38, 4.044, 22.878], [10.104, 8.129, 24.52], [6.604, 8.127, 24.516], [6.583, 7.741, 22.344], [10.105, 6.876, 26.105], [4.855, 5.725, 26.522], [4.846, 6.663, 22.577], [10.106, 2.88, 24.519], [10.013, 1.196, 20.54], [3.105, 6.871, 26.095], [3.105, 8.124, 24.511], [10.106, 1.622, 26.1], [6.606, 0.155, 24.709], [6.606, 1.62, 26.104], [3.084, 2.59, 22.417], [1.249, 1.543, 22.54], [8.356, 0.473, 26.526], [1.354, 9.538, 24.998], [3.105, 1.621, 26.105], [10.052, 7.957, 22.483], [4.912, 4.029, 22.771], [8.354, 8.168, 26.472], [3.138, 7.806, 22.371], [4.854, 8.166, 26.47], [8.357, 2.914, 26.474], [4.854, 4.283, 25.001], [6.606, 5.402, 24.71], [8.355, 4.29, 25.004], [4.822, 1.505, 22.646], [8.049, 10.438, 19.092], [8.468, 6.799, 22.027], [1.357, 8.166, 26.471], [4.856, 9.537, 24.998], [8.426, 1.473, 22.571], [8.326, 10.49, 21.16], [1.357, 5.725, 26.528], [10.224, 4.034, 20.838], [6.6, 2.876, 24.523], [10.106, 9.138, 20.888], [8.067, 7.01, 18.359], [3.042, 9.16, 20.866], [6.214, 8.424, 18.68], [9.179, 7.248, 16.434], [3.708, 4.924, 16.449], [3.77, 7.209, 15.971], [1.873, 7.916, 18.98], [8.549, 2.126, 17.599], [2.886, 0.193, 15.927], [3.106, 3.909, 20.893], [3.073, 0.934, 18.132], [4.878, 2.552, 17.053], [9.35, 2.806, 15.469], [6.3, 5.791, 11.14], [0.727, 5.895, 19.306], [3.27, 2.06, 14.73], [1.195, 4.792, 17.151], [0.675, 10.043, 15.266], [2.7, 3.271, 18.14], [6.574, 5.454, 13.694], [8.376, 5.475, 20.087], [8.43, 6.547, 12.75], [3.946, 7.909, 18.064], [0.408, 1.494, 16.753], [4.99, 4.557, 18.845], [6.607, 2.056, 18.732], [5.049, 0.167, 19.104], [1.531, 7.096, 16.768], [9.912, 2.326, 12.29], [9.54, 4.915, 16.457]]}, "structure_after_r2SCAN": {"cell_angstrom": [10.5, 10.5, 32.0], "elements": "O O Si O Si Si Si O O O O Si O O O O O O O Si O Si O Si O Si Si O O Si O Si O O O O O Si O O Si O Si Si O O Si O O O O Si Si O O O Si O Si O O O O O O O O Si O Si Si O Hf O O Hf O Hf O O Hf O Hf O O O O O Hf Hf O O Hf O O O O Hf O O Hf O O O O O O O Hf Hf O O O O Hf O Hf O Hf Hf O O Hf Hf Hf O O Hf O O Hf O Hf O O O O Hf O Hf O O O O O O Pm Pm O Pm Pm O O O Pm O Pm O O Pm Pm Pm O O Pm Pm O O O Pm O O O O", "tags": "011100011011011010010101011011011011110001000101111110110001100010011101221111111222212112211211212112111122122121222221122211212222211122112121111111111111111111111111111111", "positions_angstrom": [[1.367, 3.552, 9.498], [1.686, 3.727, 12.16], [6.923, 4.847, 10.001], [5.18, 3.684, 12.12], [2.68, 0.043, 7.703], [1.785, 3.06, 8.002], [7.221, 2.867, 6.387], [7.544, 8.084, 14.31], [8.84, 7.962, 10.997], [1.906, 1.447, 7.935], [7.293, 10.11, 12.167], [3.866, 7.766, 12.649], [5.672, 4.278, 9.09], [0.769, 7.518, 11.716], [4.119, 6.166, 12.576], [3.459, 10.0, 9.049], [-0.258, 7.776, 14.084], [0.466, 3.497, 7.077], [2.461, 7.602, 9.029], [3.502, 4.08, 17.29], [6.526, 1.433, 5.986], [1.034, 7.272, 13.287], [8.234, 2.994, 7.739], [7.066, 0.3, 10.694], [9.153, 5.465, 7.009], [5.479, 5.228, 12.459], [7.521, 0.489, 13.538], [6.089, 9.77, 7.22], [8.872, 0.511, 14.389], [6.184, 8.854, 14.656], [8.081, 5.749, 9.327], [10.238, 8.688, 11.107], [1.118, 0.872, 13.654], [5.876, 3.805, 6.6], [4.932, 8.395, 13.691], [0.828, 3.491, 14.666], [7.791, 3.839, 10.971], [1.96, 2.827, 10.827], [10.291, 7.312, 8.322], [7.688, 7.738, 7.797], [4.943, 3.433, 7.91], [6.322, 10.475, 14.529], [8.811, 6.591, 8.13], [9.366, 3.856, 6.857], [3.839, 0.305, 6.555], [3.836, 8.444, 11.202], [5.399, 0.698, 6.952], [3.529, 2.59, 10.567], [1.31, 1.36, 11.027], [4.082, 1.485, 12.967], [2.487, 8.058, 13.536], [0.697, 4.378, 13.294], [8.325, 2.503, 11.694], [5.242, 8.067, 9.01], [7.397, 2.089, 13.024], [9.715, 4.814, 12.912], [3.756, 8.474, 9.581], [8.5, 3.417, 5.467], [6.584, 8.789, 8.387], [5.703, 1.2, 10.847], [1.455, 5.777, 13.765], [1.533, 9.385, 7.406], [3.312, 3.668, 7.7], [7.314, 9.8, 9.436], [5.766, 8.383, 16.145], [0.505, 9.265, 9.799], [5.182, 1.82, 8.142], [0.344, 0.965, 12.26], [8.255, 1.38, 10.533], [4.669, 2.181, 11.668], [1.046, 8.33, 8.585], [10.18, 10.011, 12.058], [7.544, 9.571, 24.645], [4.046, 0.507, 26.173], [9.23, 9.269, 16.935], [0.488, 0.058, 20.848], [0.566, 10.274, 18.768], [4.061, 5.219, 20.627], [7.531, 9.299, 22.544], [3.993, 9.248, 22.491], [9.261, 2.855, 21.998], [9.292, 5.439, 24.364], [0.54, 4.32, 24.649], [2.294, 0.183, 24.361], [2.293, 5.431, 24.355], [5.754, 9.266, 20.676], [9.294, 0.188, 24.353], [5.834, 1.273, 20.598], [0.702, 5.201, 20.525], [5.794, 6.907, 25.746], [0.542, 0.505, 26.174], [2.223, 1.246, 20.46], [4.013, 0.117, 20.841], [0.54, 2.948, 26.124], [5.837, 3.86, 20.349], [7.54, 4.044, 22.507], [4.039, 2.949, 26.128], [9.126, 0.462, 18.019], [2.292, 2.905, 24.167], [5.486, 6.667, 20.275], [5.869, 2.744, 22.06], [7.541, 5.759, 26.18], [0.551, 9.291, 22.522], [2.424, 6.527, 20.377], [0.342, 6.811, 21.742], [0.577, 4.102, 22.486], [9.293, 8.162, 24.167], [5.793, 8.16, 24.163], [5.75, 7.795, 22.049], [9.294, 6.909, 25.752], [4.044, 5.758, 26.169], [4.034, 6.702, 22.313], [9.294, 2.912, 24.166], [9.25, 1.221, 20.145], [2.294, 6.904, 25.742], [2.294, 8.157, 24.158], [9.295, 1.656, 25.747], [5.795, 0.188, 24.356], [5.794, 1.654, 25.751], [2.255, 2.659, 22.05], [0.427, 1.585, 22.192], [7.545, 0.506, 26.173], [0.543, 9.571, 24.645], [2.294, 1.654, 25.752], [9.249, 7.994, 22.133], [4.104, 4.064, 22.41], [7.543, 8.201, 26.119], [2.346, 7.84, 22.053], [4.043, 8.199, 26.117], [7.546, 2.947, 26.121], [4.043, 4.316, 24.648], [5.794, 5.435, 24.357], [7.544, 4.323, 24.651], [4.011, 1.556, 22.264], [7.239, 10.397, 18.766], [7.651, 6.854, 21.756], [0.546, 8.199, 26.118], [4.045, 9.57, 24.645], [7.672, 1.55, 22.215], [7.542, 10.542, 20.86], [0.546, 5.758, 26.175], [9.427, 4.159, 20.43], [5.788, 2.909, 24.17], [9.271, 9.215, 20.569], [7.359, 6.842, 18.236], [2.276, 9.218, 20.573], [5.706, 8.413, 18.528], [8.372, 7.199, 16.345], [3.332, 5.196, 16.109], [3.53, 7.446, 15.822], [1.496, 8.007, 18.63], [7.891, 2.017, 17.258], [2.415, 0.149, 15.992], [2.294, 3.952, 20.498], [2.179, 1.248, 17.972], [4.216, 2.67, 16.801], [9.063, 2.74, 15.418], [6.262, 5.852, 11.115], [0.324, 5.997, 18.698], [2.824, 1.941, 14.685], [0.829, 5.274, 16.474], [0.317, 9.845, 15.296], [1.955, 3.543, 17.536], [6.489, 5.495, 13.647], [7.482, 5.418, 19.995], [8.317, 6.58, 12.693], [3.604, 7.886, 17.946], [-0.089, 1.366, 16.672], [4.192, 4.682, 18.595], [5.88, 1.911, 18.365], [4.21, 0.321, 18.773], [1.312, 7.576, 16.356], [9.813, 2.266, 12.311], [9.163, 5.051, 16.018]]}, "notes_on_the_results": {"known_limit": "Where our DFT code holds a lanthanide's 4f shell in the core, it uses pslibrary's PAW files with an added f projector. That projector was set by agreement with VASP, so a repeat in VASP isn't wholly independent. "}, "run_times": ["melt and quench of 2 cells with the learned potential PET-MAD, 64 runs (174 atoms): 4,081 to 6,000 s each on 4 vCPUs (AMD EPYC).", "r²SCAN relaxation in our DFT code, 128 runs (174 atoms): 169 to 997 s each on 16 vCPUs (AMD EPYC, Intel Xeon).", "HSE06 single point in our DFT code, 4 runs (174 atoms): 548 to 1,548 s each on 16 vCPUs (AMD EPYC, Intel Xeon)."]}